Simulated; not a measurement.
{"material": "amorphous SiO₂/largely crystalline HfO₂ with an oxide layer of 50% Ca and 50% Sc", "family": "dipole layers between amorphous silica and largely crystalline hafnia", "design": {"dopant": "Sc", "codopant": "Ca", "share": 50}, "added_cations_1e14_per_cm2": {"Ca": 3.63, "Sc": 3.63}, "method": "Learned potentials made this structure. NEP89 quenched the two films, and PET-MAD relaxed them, and then, with every mass set to 25 u, melted the middle of the stack at 5000 K, held it at 3200 K for 4.5 ps, cooled it to 1400 K in 9 ps and then to 100 K, and relaxed it. r²SCAN at 500 eV (PAW, Γ point, dipole correction) then relaxed it for up to 12 steps, towards 0.12 eV/Å. Atoms tagged 0 stayed where the potentials put them, and those tagged 2 moved as one body. The undoped stacks' and crystalline oxides' values were calculated beforehand in the DFT code, with the same PAW files. A threshold shift is the vacuum step of a blank, which is the same stack with a layer of HfO₂, less this stack's.", "check_against_measurements": "This method missed its check: for six elements, differences between mean shifts were 0.32 V off, where 0.25 was allowed and predicting no change gives 0.44. That supports a large change's direction, and not its size. The other quantities are unchecked. No measured shift was compared for Ca. Measured with Sc alone, in other stacks: −0.05 V for a whole film of its oxide, with fixed charge taken out (Adachi et al., ECS Transactions 11(4), 157, 2007).", "limits": "There is no silicon channel, gate metal or fixed charge, and the layer was put at the interface by hand. The potentials have no explicit long-range electrostatics. PET-MAD's energies favour large dipoles more than r²SCAN's do, so it probably exaggerates differences between layers. The slab's free faces can set its gap. The melt's height is fixed by an assumed volume for each oxide, which the added thickness mostly repeats.", "note": "This is one small glass. Its step scatters from glass to glass by 0.6 to 1.2 V, depending on the layer, so only the mean of many is a prediction. A state's shares are as the DFT code divides it among the atoms, and another division would give other shares.", "zero_of_the_shifts": "The blank only adds HfO₂ to HfO₂, which should shift nothing, yet its vacuum step lies 0.26 ± 0.05 V from that of the stack with no layer, for an unknown cause. So the zero of these shifts is unsure by about that much, and those from the blank were mostly more negative than the measured ones.", "threshold_shift_of_all_cells_V": {"mean": -0.496, "standard_error": 0.076, "cells": 128, "mean_from_the_stack_with_no_layer": -0.231}, "r2SCAN": {"vacuum_step_hafnia_less_silica_eV": -0.308, "slab_gap_eV": 3.838, "highest_filled_state_shares": {"Si": 0.0, "O": 0.95, "Hf": 0.04, "Ca": 0.0, "Sc": 0.01}, "lowest_empty_state_shares": {"Si": 0.0, "O": 0.43, "Hf": 0.55, "Ca": 0.01, "Sc": 0.01}, "threshold_shift_V": -1.609, "largest_force_left_eV_per_angstrom": 0.119, "dopants": {"Ca": {"effective_coordination_number": 5.14, "oxygen_bond_angstrom": 2.369, "share_of_its_oxygens_on_Si": 0.5, "share_of_its_oxygens_on_Hf": 0.5}, "Sc": {"effective_coordination_number": 4.81, "oxygen_bond_angstrom": 2.068, "share_of_its_oxygens_on_Si": 0.47, "share_of_its_oxygens_on_Hf": 0.53}}, "Si_O_Si_bridges": 43, "oxygens_on_one_Si": 9, "O_O_bonds": 0}, "structure_from_the_learned_potentials": {"cell_angstrom": [10.5, 10.5, 28.0], "elements": "Si Si O O Si O Si O O O O O Si O O O Si O O O O Si O O Si O O O O O Si O O O O O O Si O O Si O O O Si O O O O O O Si O Si O O O Si O Si Si O Si Si Si Si Si O Si O Si O O O O Hf O Hf O O Hf O O Hf Hf Hf O Hf Hf O Hf O O O O O O O O Hf Hf O O O Hf Hf O Hf O O O O O Hf O O Hf Hf O O O Hf O O O O O Hf O O O Hf Hf O O O O Hf Hf Hf O O O O O Ca O O Sc O Ca O O O O Ca Sc O Sc Sc Ca O", "tags": "111011001010100101001111001110011000111011100111001000000111101000000110222122221111121121111222212122212212221121122211112111211122212211212121111111111111111111", "positions_angstrom": [[9.264, 6.825, 11.191], [0.543, 4.601, 11.123], [9.369, 7.62, 9.785], [8.092, 8.083, 7.47], [0.213, 2.831, 8.789], [8.716, 7.707, 12.401], [3.524, 4.917, 7.495], [3.116, 3.634, 6.551], [0.825, 0.965, 12.458], [4.098, 6.416, 5.004], [4.199, 3.322, 11.176], [0.769, 2.7, 5.574], [1.84, 0.126, 13.43], [2.774, 8.664, 5.974], [2.64, 6.227, 7.136], [7.664, 1.412, 9.439], [5.498, 5.743, 5.636], [0.329, 4.282, 9.546], [1.29, 6.825, 5.048], [4.812, 10.078, 5.568], [4.761, 8.317, 12.124], [3.511, 4.678, 10.693], [0.215, 6.166, 11.514], [4.197, 0.104, 10.566], [6.309, 0.128, 5.762], [5.06, 5.32, 7.142], [8.46, 5.769, 14.221], [4.217, 5.957, 11.389], [3.404, 4.709, 9.094], [6.863, 2.955, 7.205], [2.055, 2.389, 6.531], [5.23, 2.12, 9.03], [2.566, 8.479, 9.939], [10.346, 6.828, 7.389], [1.585, 2.335, 8.089], [8.13, 5.674, 8.483], [2.11, 4.692, 11.445], [7.485, 0.931, 11.02], [6.305, 1.992, 11.565], [6.619, 6.899, 5.58], [10.292, 1.828, 11.609], [0.006, 1.756, 9.984], [8.393, 5.459, 11.018], [3.594, 10.123, 8.003], [2.75, 7.057, 5.743], [6.382, 4.172, 9.987], [6.348, 6.814, 10.266], [6.909, 10.025, 11.421], [6.418, 1.572, 5.002], [9.166, 7.465, 5.148], [8.808, 1.296, 11.87], [3.431, 10.082, 6.396], [10.021, 4.987, 5.637], [7.791, 7.989, 5.862], [2.642, 0.963, 6.032], [6.151, 4.342, 5.028], [6.517, 0.387, 7.347], [5.476, 6.984, 11.659], [1.694, 9.025, 13.23], [3.438, 9.703, 9.557], [5.534, 2.852, 10.439], [9.66, 3.036, 7.558], [7.25, 5.499, 9.858], [9.029, 7.041, 8.309], [10.364, 6.546, 5.778], [6.956, 3.012, 5.572], [6.589, 1.735, 8.232], [8.534, 3.008, 5.175], [9.867, 3.431, 5.983], [10.396, 3.423, 12.011], [7.762, 7.09, 13.591], [7.341, 9.453, 5.309], [5.913, 7.383, 22.991], [8.305, 9.132, 20.984], [3.105, 0.382, 22.939], [5.375, 3.835, 17.682], [5.584, 2.132, 21.18], [9.722, 0.378, 21.47], [5.912, 0.383, 22.992], [3.056, 9.133, 20.982], [0.209, 7.549, 17.764], [6.844, 3.974, 19.126], [4.193, 3.837, 19.359], [2.734, 2.078, 18.831], [2.836, 5.356, 15.565], [7.056, 9.132, 22.569], [1.641, 0.275, 15.054], [7.998, 2.3, 18.866], [4.471, 7.382, 21.465], [9.392, 3.93, 19.284], [2.852, 9.196, 18.818], [1.611, 7.52, 19.242], [6.926, 7.304, 18.611], [5.584, 5.632, 21.179], [3.055, 2.133, 20.982], [0.663, 0.379, 22.995], [3.055, 5.635, 20.983], [4.195, 2.029, 17.354], [8.353, 3.883, 22.944], [8.036, 5.617, 18.659], [1.808, 5.629, 22.57], [5.912, 3.883, 22.993], [0.333, 9.131, 21.182], [3.346, 0.635, 13.151], [7.058, 5.631, 22.57], [1.808, 2.13, 22.57], [0.9, 4.221, 15.682], [7.057, 2.131, 22.57], [0.663, 3.88, 22.998], [3.104, 3.882, 22.938], [4.141, 7.396, 19.267], [4.221, 9.503, 17.32], [8.305, 2.133, 20.985], [0.263, 3.693, 17.558], [1.567, 9.058, 17.108], [3.105, 7.382, 22.941], [9.72, 7.38, 21.47], [4.472, 3.883, 21.465], [4.27, 0.431, 19.414], [9.561, 5.582, 17.244], [6.715, 5.161, 16.848], [2.832, 5.812, 18.905], [0.333, 5.63, 21.183], [6.672, 2.155, 17.296], [1.661, 6.11, 17.19], [9.341, 7.286, 19.312], [0.332, 2.13, 21.185], [5.541, 0.44, 17.837], [5.876, 0.458, 14.366], [1.687, 0.362, 19.029], [0.664, 7.38, 22.994], [1.809, 9.129, 22.569], [9.721, 3.88, 21.471], [9.677, 9.468, 17.997], [8.354, 7.382, 22.944], [8.354, 0.381, 22.942], [7.173, 0.409, 19.228], [7.95, 9.0, 18.834], [4.472, 0.384, 21.467], [0.31, 0.364, 16.779], [5.583, 9.133, 21.179], [9.577, 1.957, 17.693], [8.305, 5.634, 20.985], [1.506, 2.076, 17.135], [6.892, 9.559, 17.074], [2.339, 7.394, 11.948], [1.683, 3.927, 18.931], [6.393, 6.377, 12.894], [1.85, 8.244, 15.137], [1.562, 6.31, 14.191], [3.832, 1.669, 15.077], [3.61, 7.199, 15.38], [10.424, 7.713, 15.722], [7.296, 8.199, 14.608], [4.048, 5.381, 17.327], [5.321, 7.487, 16.969], [10.283, 5.834, 15.142], [4.309, 3.979, 15.095], [7.516, 10.101, 15.183], [5.143, 10.326, 12.447], [6.437, 4.636, 14.657], [9.344, 0.274, 15.492]]}, "structure_after_r2SCAN": {"cell_angstrom": [10.5, 10.5, 28.0], "elements": "Si Si O O Si O Si O O O O O Si O O O Si O O O O Si O O Si O O O O O Si O O O O O O Si O O Si O O O Si O O O O O O Si O Si O O O Si O Si Si O Si Si Si Si Si O Si O Si O O O O Hf O Hf O O Hf O O Hf Hf Hf O Hf Hf O Hf O O O O O O O O Hf Hf O O O Hf Hf O Hf O O O O O Hf O O Hf Hf O O O Hf O O O O O Hf O O O Hf Hf O O O O Hf Hf Hf O O O O O Ca O O Sc O Ca O O O O Ca Sc O Sc Sc Ca O", "tags": "111011001010100101001111001110011000111011100111001000000111101000000110222122221111121121111222212122212212221121122211112111211122212211212121111111111111111111", "positions_angstrom": [[9.251, 6.868, 11.176], [0.528, 4.658, 11.083], [9.361, 7.649, 9.766], [8.092, 8.083, 7.47], [0.219, 2.865, 8.777], [8.691, 7.773, 12.36], [3.524, 4.917, 7.495], [3.116, 3.634, 6.551], [0.864, 1.108, 12.354], [4.098, 6.416, 5.004], [4.18, 3.306, 11.156], [0.769, 2.7, 5.574], [1.908, 0.256, 13.262], [2.774, 8.664, 5.974], [2.64, 6.227, 7.136], [7.662, 1.417, 9.43], [5.498, 5.743, 5.636], [0.342, 4.332, 9.501], [1.29, 6.825, 5.048], [4.812, 10.078, 5.568], [4.768, 8.315, 12.073], [3.502, 4.669, 10.685], [0.21, 6.216, 11.471], [4.254, 0.081, 10.522], [6.309, 0.128, 5.762], [5.06, 5.32, 7.142], [8.524, 5.814, 14.11], [4.224, 5.933, 11.377], [3.398, 4.696, 9.084], [6.863, 2.955, 7.205], [2.055, 2.389, 6.531], [5.224, 2.128, 9.009], [2.617, 8.433, 9.886], [10.346, 6.828, 7.389], [1.585, 2.335, 8.089], [8.13, 5.674, 8.483], [2.092, 4.689, 11.416], [7.486, 0.954, 11.016], [6.302, 2.007, 11.541], [6.619, 6.899, 5.58], [10.254, 1.92, 11.578], [-0.054, 1.815, 9.96], [8.382, 5.499, 11.006], [3.594, 10.123, 8.003], [2.75, 7.057, 5.743], [6.382, 4.175, 9.985], [6.321, 6.82, 10.217], [6.942, 10.04, 11.419], [6.418, 1.572, 5.002], [9.166, 7.465, 5.148], [8.789, 1.362, 11.879], [3.431, 10.082, 6.396], [10.021, 4.987, 5.637], [7.791, 7.989, 5.862], [2.642, 0.963, 6.032], [6.151, 4.342, 5.028], [6.517, 0.387, 7.347], [5.473, 6.976, 11.629], [1.767, 9.171, 13.025], [3.479, 9.671, 9.544], [5.52, 2.857, 10.421], [9.66, 3.036, 7.558], [7.236, 5.511, 9.849], [9.029, 7.041, 8.309], [10.364, 6.546, 5.778], [6.956, 3.012, 5.572], [6.589, 1.735, 8.232], [8.534, 3.008, 5.175], [9.867, 3.431, 5.983], [10.324, 3.515, 11.967], [7.75, 7.115, 13.548], [7.341, 9.453, 5.309], [5.937, 7.59, 22.717], [8.329, 9.339, 20.71], [3.129, 0.589, 22.664], [5.42, 4.042, 17.426], [5.608, 2.34, 20.906], [9.746, 0.586, 21.195], [5.936, 0.59, 22.717], [3.08, 9.341, 20.707], [0.252, 7.736, 17.523], [6.878, 4.162, 18.879], [4.223, 4.053, 19.082], [2.782, 2.268, 18.574], [2.961, 5.559, 15.326], [7.081, 9.339, 22.294], [1.703, 0.406, 14.873], [8.031, 2.495, 18.597], [4.495, 7.59, 21.19], [9.429, 4.118, 19.003], [2.912, 9.386, 18.548], [1.644, 7.704, 18.994], [6.976, 7.483, 18.316], [5.608, 5.839, 20.905], [3.079, 2.341, 20.708], [0.687, 0.586, 22.72], [3.079, 5.843, 20.708], [4.252, 2.238, 17.117], [8.377, 4.091, 22.669], [8.084, 5.797, 18.379], [1.832, 5.837, 22.295], [5.936, 4.091, 22.719], [0.357, 9.338, 20.907], [3.403, 0.789, 13.0], [7.082, 5.839, 22.295], [1.832, 2.337, 22.295], [1.044, 4.4, 15.456], [7.081, 2.339, 22.295], [0.687, 4.088, 22.723], [3.128, 4.09, 22.663], [4.183, 7.622, 18.998], [4.268, 9.708, 17.027], [8.329, 2.341, 20.711], [0.32, 3.86, 17.309], [1.61, 9.242, 16.882], [3.129, 7.59, 22.666], [9.745, 7.587, 21.195], [4.496, 4.091, 21.191], [4.31, 0.627, 19.127], [9.683, 5.763, 17.004], [6.846, 5.299, 16.6], [2.905, 6.035, 18.633], [0.357, 5.838, 20.908], [6.734, 2.365, 16.994], [1.783, 6.386, 16.878], [9.365, 7.477, 19.045], [0.356, 2.338, 20.91], [5.595, 0.635, 17.549], [5.923, 0.516, 14.254], [1.72, 0.558, 18.753], [0.689, 7.587, 22.72], [1.834, 9.336, 22.294], [9.745, 4.087, 21.196], [9.719, 9.644, 17.759], [8.378, 7.59, 22.67], [8.378, 0.588, 22.668], [7.196, 0.61, 18.948], [7.986, 9.178, 18.586], [4.496, 0.591, 21.192], [0.355, 0.538, 16.574], [5.607, 9.34, 20.904], [9.64, 2.123, 17.461], [8.329, 5.842, 20.71], [1.576, 2.255, 16.861], [6.955, 9.742, 16.829], [2.376, 7.414, 11.913], [1.737, 4.146, 18.639], [6.412, 6.37, 12.839], [1.929, 8.418, 14.963], [1.652, 6.481, 13.958], [3.756, 1.887, 14.927], [3.71, 7.402, 15.074], [10.477, 7.895, 15.467], [7.241, 8.207, 14.565], [4.162, 5.631, 17.072], [5.454, 7.719, 16.586], [10.404, 5.997, 14.935], [4.445, 4.134, 14.94], [7.607, 10.181, 14.963], [5.158, 10.324, 12.432], [6.662, 4.477, 14.508], [9.398, 0.444, 15.268]]}, "run_times": ["melt and quench of 2 cells with the learned potential PET-MAD, 64 runs (162 atoms): 2,606 to 8,072 s each on 4 vCPUs (AMD EPYC, Intel Xeon).", "r²SCAN relaxation, 128 runs (162 atoms): 84 to 991 s each on 16 vCPUs (AMD EPYC, Intel Xeon).", "HSE06 single point, 4 runs (162 atoms): 425 to 813 s each on 16 vCPUs (AMD EPYC, Intel Xeon)."]}